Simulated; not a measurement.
{"formula": "Mn2ZnAs2", "space_group": "P2/c", "property": "relaxed structure and ground state", "method": {"name": "BEEF-vdW", "program": "VASP 6.6.1", "in_general": "The crystal is relaxed with density functional theory in VASP, a plane-wave PAW code, using BEEF-vdW, a nonlocal van der Waals functional that was trained on molecules, solids and surfaces, with spin. DFT starts from a learned potential's guess (PET-MAD or PET-OMat) where that lies near the starting structure, and from the starting structure too where the guess goes far. A few collinear magnetic orders are tried wherever a moment survives, and the relaxation keeps the starting symmetry unless such an order lowers it. All this is at 0 K, for perfectly ordered crystals, without zero-point energy, spin–orbit coupling or a Hubbard U. VASP gives the energies, forces and stresses, and our own optimiser moves the atoms and the cell, with the stress corrected for the finite cutoff.", "caveats": ["This follows a structure of 1991, with all the Zn in octahedra. The real crystal may have Zn and Mn mixed."]}, "values": {"volume_Å3_per_atom": 17.44, "density_g_per_cm3": 6.19, "formation_energy_eV_per_atom": -0.044, "band_gap_eV": 0.0, "magnetic_order": "antiferromagnetic", "net_spin_moment_μB_per_formula_unit": 0.0, "largest_atomic_spin_moment_μB": 3.47}, "structure": {"cell": {"a": 5.156, "b": 4.689, "c": 7.232, "beta": 94.21}, "sites": [["Mn", "4g", 0.2223, 0.1759, 0.4184], ["Zn", "2e", 0, 0.6999, 0.25], ["As", "4g", 0.2828, 0.3055, 0.0763]], "relaxed_in": "BEEF-vdW", "starting_structure": "a calculated one from the Materials Project", "before_relaxation": {"space_group": "P-3m1", "cell": {"a": 3.958, "c": 6.418}, "sites": [["Mn", "2d", "1/3", "2/3", 0.3775], ["Zn", "1a", 0, 0, 0], ["As", "2d", "1/3", "2/3", 0.7563]]}}, "notes_on_the_results": {"notes": ["Relaxed Mn₂ZnAs₂: space group P2/c, 10 atoms in the primitive cell, 17.44 Å³ per atom, 6.19 g/cm³", "The crystal began in space group P-3m1 with 5 atoms in the primitive cell, and lost some of that symmetry.", "Neighbours: Mn has 5 As at 2.54 to 2.69 Å and 3 Zn (1 at 2.75, 1 at 2.79 and 1 at 2.94 Å) [distorted MnAs₅ trigonal bipyramid]. Zn has 4 As (2 at 2.68 and 2 at 2.72 Å) and 6 Mn (2 at 2.75, 2 at 2.79 and 2 at 2.94 Å). As has 5 Mn at 2.54 to 2.69 Å and 2 Zn at 2.68 and 2.72 Å. The shortest Mn–Mn distance is 3.13 Å.", "Formation energy: −0.044 eV per atom, from α-Mn (space group I-43m, taken as ferrimagnetic, unlike the real metal), hcp Zn (space group P6_3/mmc) and grey As (space group R-3m).", "Magnetism: antiferromagnetic, with no net moment. Spins are opposed in all of the Mn–Mn pairs at 3.13 Å and in all at 3.22 Å. The moments within atomic spheres, whose radii are about 0.4 of each atom's shortest bond and so grow with it, are Mn ±3.47, As ±0.03 μB.", "This is the lowest state found from 22 collinear starts. On one structure from earlier in the search, far from the final one, rougher runs with fewer k-points give the states these energies in meV per Mn, by the share of Mn–Mn pairs that are opposed: this order (2/3 at 3.44 Å, 2/3 at 3.84 Å and 1/3 at 5.62 Å), −85; 2/3 at 3.44 Å, 2/3 at 3.84 Å and none at 5.62 Å, −83; 1/3 at 3.44 Å, 1/3 at 3.84 Å and all at 5.62 Å, −65; all at 3.44 Å, all at 3.84 Å and all at 5.62 Å, −62; parallel, 0. With each relaxed and with the full k-points, this state lies 77 meV per Mn below parallel spins. The list leaves out further states, from +6.8 up.", "Parallel spins gain 57 meV per Mn by a distortion that changes the crystal's symmetry, to which an opposed order led, and the comparison allows for that.", "Band gap (BEEF-vdW): none, so it is a metal. The density of states at the Fermi level, averaged over about 0.1 eV, is 0.44 per eV per atom."]}, "run_times": {"this_calculation": ["The learned potential PET-OMat, first guess at the structure, which DFT may not use (5 atoms): 8 s on 4 vCPUs (AMD EPYC).", "VASP, BEEF-vdW single point, 24 runs (spin-polarised): from 38 s (5 atoms, 75 k-points, light settings) to 17 min (10 atoms, 576 k-points) on 16 vCPUs, summing to 69 min.", "VASP, BEEF-vdW single point, 7 runs (20 atoms, spin-polarised): from 3.6 min (72 k-points, light settings) to 22 min (288 k-points) on 32 vCPUs, summing to 70 min.", "The learned potential PET-OMat, finite-difference Hessian to precondition DFT's relaxation, 13 runs: from 7 s (10 atoms) to 16 s (20 atoms) on 4 vCPUs (AMD EPYC), summing to 2.6 min.", "VASP, BEEF-vdW relaxation, 8 runs (spin-polarised): from 3.9 min (5 atoms, 288 k-points, 3 steps) to 60 min (10 atoms, 576 k-points, 7 steps) on 16 vCPUs, summing to 3.6 h.", "VASP, BEEF-vdW relaxation, 5 runs (20 atoms, spin-polarised): from 25 min (60 k-points, 5 steps) to 67 min (60 k-points, 14 steps) on 32 vCPUs, summing to 4.0 h.", "VASP, BEEF-vdW single point with band energies (20 atoms, 288 k-points, bands at 125 k-points, spin-polarised): 42 min on 32 vCPUs (Intel Xeon).", "Together these used 265 vCPU-hours."]}}